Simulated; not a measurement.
{"formula": "CaScBi", "space_group": "P4/nmm", "property": "Bader charges", "method": {"name": "r²SCAN+rVV10, with Bader's analysis of the density", "program": "our DFT code", "known_error": "In our tests on over 100 crystals, our DFT code's and VASP's mean charges of an element differed by 0.01 e in the median, and by about 0.3 e at most, in perchlorates, where our DFT code's match a calculation with all the electrons."}, "notes": ["A Bader charge is not an oxidation state: in a salt it's usually smaller, and in an alloy it also counts how the atoms share the space.", "Our own script averages the atoms' charges, and gives any maximum of the density on a bond between two like atoms of a non-metal or metalloid to those atoms.", "Electrons between the atoms, as in an electride, count as an atom's unless the density has a maximum there.", "The values leave out spin–orbit coupling.", "The remaining notes are on the crystal's structure and ground state.", "r²SCAN+rVV10 can give a metal moments that are too large, or that the real one lacks, and can choose the wrong order."], "caution": "The crystal's structure or ground state is in some doubt; see the notes after the results.", "structure": {"origin_choice": 2, "cell": {"a": 4.511, "c": 8.365}, "sites": [["Ca", "2c", 0.25, 0.25, 0.3446], ["Sc", "2a", 0.75, 0.25, 0], ["Bi", "2c", 0.25, 0.25, 0.7404]], "relaxed_in": "r²SCAN+rVV10", "starting_structure": "a calculated one from the Alexandria database"}, "values": {"mean_charges_e": {"Ca": 1.34, "Sc": 0.81, "Bi": -2.14}, "mean_basin_volumes_Å3": {"Ca": 15.9, "Sc": 18.9, "Bi": 50.3}}, "ground_state": {"method": "r²SCAN+rVV10", "program": "our DFT code", "energy_above_hull_meV_per_atom": 38, "magnetic_order": "antiferromagnetic"}, "notes_on_the_results": {"notes": ["The remaining notes are on the crystal's structure and ground state.", "The crystal lies 38 meV per atom above another structure of this formula, one from Alexandria in space group I4/mmm.", "In its magnetic order, a distortion shifts atoms by up to 0.03 Å, which is averaged out in the structure that is given."]}, "run_times": {"this_property": ["Our DFT code, r²SCAN+rVV10 single point with Bader charges (24 atoms, 128 k-points, spin-polarised): 1.8 min on 16 vCPUs (AMD EPYC)."]}}